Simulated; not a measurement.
{"formula": "ZrZn4", "space_group": "Fm-3m", "property": "orbital make-up of the electronic states", "method": {"name": "r²SCAN, with Löwdin's projections of the states", "program": "our DFT code", "known_error": "In our tests on 61 crystals, our DFT code and VASP agreed within 0.05 eV on a centre and 1 point on a share nine times in ten, but another choice of orbitals often changes a share by 10 to 60% of itself, and typically moves a centre by 0.1 eV, or by 0.3 for an early metal's d and 0.7 for a metal's p."}, "notes": ["Our DFT code projects the states on free atoms' orbitals, made orthogonal by Löwdin's method, and our own script averages over energy, so counts and shares are approximate.", "A shell's centre is the mean energy of the middle 80% of its filled states, over all its element's atoms, and its marks are the means around their 10% and 90% points. Its count includes its share of the bonds, so a formally empty shell has one too.", "In our tests against measurement (in arXiv:1505.05245 and arXiv:2007.11150), r²SCAN put the d states of Zn and Cd 1.6 to 3.2 eV too high.", "Energies are from the Fermi level, and states are counted down to −17 eV. A shell may have gaps between its marks, so its centre is a mean and needn't be a level. Weight in a distant band can pull a mark far out, and the centre too.", "Densities of states are of both spins, and are converged to about 5%, except beside narrow peaks and in dips. Those at the Fermi level are averaged over about 0.1 eV, so beside a steep edge they take in its tail.", "The rest of the states lies in shells that aren't named, such as most elements' outer s, or in no orbital, as between the atoms. Most metals' empty p shells aren't projected on, so their neighbours' counts and shares take in part of that weight."], "caution": "The crystal's structure or ground state is in some doubt; see the notes after the results.", "structure": {"cell": {"a": 12.309}, "sites": [["Zr", "24e", 0.2206, 0, 0], ["Zn", "4a", 0, 0, 0], ["Zn", "4b", 0.5, 0.5, 0.5], ["Zn", "24d", 0, 0.25, 0.25], ["Zn", "32f", 0.158, 0.158, 0.158], ["Zn", "32f", 0.3721, 0.3721, 0.3721]], "relaxed_in": "r²SCAN", "starting_structure": "a guess, made by putting other elements into another crystal's structure, and relaxing or resizing it with learned potentials"}, "values": {"filled_shells": {"Zr 4d": {"electrons_per_atom": 3.9, "centre_eV": -1.88, "lower_mark_eV": -5.8, "upper_mark_eV": -0.3}, "Zn 3d": {"electrons_per_atom": 10.0, "centre_eV": -7.61, "lower_mark_eV": -8.3, "upper_mark_eV": -7.0}}, "states_at_the_fermi_level_per_eV_per_atom": 0.23, "mean_states_per_eV_per_atom_in_ranges_from_the_fermi_level": {"−1.5 to 0 eV": 0.46, "−0.3 to 0 eV": 0.38, "0 to 0.3 eV": 0.22, "0 to 1.5 eV": 0.34}, "shares_at_the_fermi_level_percent": {"Zr 4d": 60, "Zn 3d": 3, "the rest": 37}, "states_at_the_fermi_level_per_eV_per_atom_of_its_element": {"Zr 4d": 0.7, "Zn 3d": 0.008}}, "ground_state": {"method": "r²SCAN", "program": "our DFT code", "energy_above_hull_meV_per_atom": 0, "magnetic_order": "none"}, "notes_on_the_results": {"notes": ["Within 1.5 eV of the Fermi level the density of states, per eV and atom and averaged over about 0.1 eV, is highest (0.57) at −0.70 eV. It stays above half of that from −2.38 to −0.03 eV, which reaches beyond those 1.5 eV. Within 1.5 eV of the Fermi level it is lowest (0.20) at +0.10 eV.", "The remaining notes are on the crystal's structure and ground state.", "Learned potentials relaxed some other structures of this formula and put them higher, and DFT didn't calculate them, so one may still be lower."]}, "run_times": {"this_property": ["Our DFT code, r²SCAN single point with density of states (30 atoms, 5×5×5 k-mesh, 10×10×10 k-mesh for the density of states): 26 s on 16 vCPUs (AMD EPYC)."]}}